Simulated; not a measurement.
{"formula": "KO2", "space_group": "I4/mmm", "property": "relaxed structure and ground state", "method": {"name": "optB88-vdW", "program": "VASP 6.6.1", "in_general": "The crystal is relaxed with density functional theory in VASP, a plane-wave PAW code, using optB88-vdW, a nonlocal van der Waals functional, with spin. DFT starts from a learned potential's guess (PET-MAD or PET-OMat) where that lies near the starting structure, and from the starting structure too where the guess goes far. A few collinear magnetic orders are tried wherever a moment survives, and the relaxation keeps the starting symmetry unless such an order lowers it. All this is at 0 K, for perfectly ordered crystals, without zero-point energy, spin–orbit coupling or a Hubbard U. VASP gives the energies, forces and stresses, and our own optimiser moves the atoms and the cell, with the stress corrected for the finite cutoff.", "caveats": ["The ground state's runs didn't search the filling of the open d or f shell, so a state of lower energy, perhaps with a gap, may have been missed."]}, "structure": {"cell": {"a": 3.857, "c": 6.656}, "sites": [["K", "2a", 0, 0, 0], ["O", "4e", 0, 0, 0.3982]], "relaxed_in": "optB88-vdW", "starting_structure": "a measured one from the Crystallography Open Database", "before_relaxation": {"space_group": "I4/mmm", "cell": {"a": 4.033, "c": 6.699}, "sites": [["K", "2a", 0, 0, 0], ["O", "4e", 0, 0, 0.4045]]}}, "values": {"volume_Å3_per_atom": 16.5, "density_g_per_cm3": 2.38, "formation_energy_eV_per_atom": -1.081, "band_gap_eV": 0.0, "magnetic_order": "ferromagnetic", "net_spin_moment_μB_per_formula_unit": 1.0, "largest_atomic_spin_moment_μB": 0.33}, "measured": ["Measured at an unlisted temperature: a = 4.033 Å and c = 6.699 Å (Abrahams and Kalnajs, Acta Crystallographica 8, 503, 1955; COD 2310803). The relaxed volume is 9.1% smaller. In the measured cell, the relaxed fractional coordinates put every atom within 0.05 Å of its measured place."], "notes_on_the_results": {"notes": ["Relaxed KO₂: space group I4/mmm, 3 atoms in the primitive cell, 16.50 Å³ per atom, 2.38 g/cm³", "Neighbours: K has 10 O (2 at 2.65 and 8 at 2.81 Å). O has 1 O at 1.35 Å and 5 K (1 at 2.65 and 4 at 2.81 Å). The shortest K–K distance is 3.86 Å.", "Formation energy: −1.081 eV per atom, from bcc K (space group Im-3m) and O₂ molecules.", "Magnetism: ferromagnetic, with a net moment of 1.00 μB per formula unit (μ₀M = 0.235 T). The moments within atomic spheres, whose radii are about 0.4 of each atom's shortest bond and so grow with it, are O 0.33 μB.", "This is the lowest state found from six collinear starts. On the structure relaxed from parallel spins, rougher runs with fewer k-points give the states these energies in meV per O, by the share of O–O pairs that are opposed: parallel, 0; 1/4 at 3.37 Å and half at 3.86 Å, +13.0; half at 3.37 Å and half at 3.86 Å, +21; half at 3.37 Å and all at 3.86 Å, +39. With each relaxed and with the full k-points, the best other state of short period lies 15.0 meV per O higher. An order that turns over less often, as with two layers up and two down, or unevenly, as with one spin in four, lies closer to parallel spins, at +12.4 meV per O with the full k-points, but isn't counted as the best other state. The list leaves out further states, from +48 up.", "Band gap (optB88-vdW): none, so it is a metal. The density of states at the Fermi level, averaged over about 0.1 eV, is 0.76 per eV per atom. Its spin polarisation is 100%, in favour of the minority spin. It is a half-metal: the majority spin has a gap of 5.02 eV, with the Fermi level 0.68 eV above the gap's lower edge. But its O₂ or O₃ groups have unpaired electrons, which optB88-vdW spreads into a band. The superoxides of K, Rb and Cs are really insulators (Kováčik et al., 2012, arXiv:1206.1423), and this crystal may well be one too."]}, "run_times": {"this_calculation": ["VASP, optB88-vdW single point, 10 runs: from 12 s (3 atoms, 245 k-points, light settings) to 6.4 min (12 atoms, 576 k-points, spin-polarised) on 16 vCPUs, summing to 16 min.", "The learned potential PET-OMat, finite-difference Hessian to precondition DFT's relaxation, 4 runs: from 7 s (3 atoms) to 8 s (12 atoms) on 4 vCPUs (Intel Xeon), summing to 30 s.", "VASP, optB88-vdW relaxation, 4 runs (spin-polarised): from 77 s (3 atoms, 432 k-points, 4 steps) to 4.8 min (6 atoms, 240 k-points, 4 steps) on 16 vCPUs, summing to 13 min.", "VASP, optB88-vdW single point with band energies (3 atoms, 2,304 k-points, bands at 224 k-points, spin-polarised): 2.0 min on 16 vCPUs (Intel Xeon).", "Together these used 8.1 vCPU-hours."]}}